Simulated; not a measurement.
{"formula": "Ni2SiO4", "space_group": "Fd-3m", "property": "quasiparticle band gap", "method": {"name": "G₀W₀ from r²SCAN, without phonons or spin–orbit coupling, but for the values that name the coupling", "program": "VASP 6.6.1", "known_error": "In our tests on 16 magnetic insulators of 3d metals, G₀W₀ from r²SCAN missed the measured gap, mostly an optical one, by 0.35 eV on average and by 1.1 at worst, and was usually too narrow."}, "notes": ["The d orbitals of Ni are filled as in the ground state, but neither r²SCAN nor G₀W₀ has a U.", "Whether the gap is direct is judged in the zone of the magnetic cell, which is twice as large as the crystal's primitive cell and folds its bands.", "In our tests from r²SCAN on three crystals with straight Ni–O–Ni or Ni–F–Ni links, finding the basis's effect with parallel spins left the gap 0.2 to 0.35 eV too narrow.", "Excitations within a partly filled d shell can absorb light far below this gap.", "VASP gives the quasiparticle levels, in the ground state's magnetic order, and our own scripts extrapolate them in k-points and basis and interpolate them between k-points.", "The remaining notes are on the crystal's structure and ground state.", "The measured crystal that matches it was made under high pressure, and may be only metastable at normal pressure.", "r²SCAN+U can choose the wrong magnetic order, or give one to a crystal that really has none."], "caution": "Some of these results are doubtful; see the notes after them.", "structure": {"origin_choice": 2, "cell": {"a": 8.057}, "sites": [["Ni", "16c", 0, 0, 0], ["Si", "8b", 0.375, 0.375, 0.375], ["O", "32e", 0.2563, 0.2563, 0.2563]], "relaxed_in": "r²SCAN+U (U = 2.4 eV on Ni)", "starting_structure": "a measured one from the Crystallography Open Database"}, "values": {"band_gap_eV": 5.24, "gap_type": "direct, or nearly so", "least_direct_gap_eV": 5.24, "numerical_error_eV": 0.2, "band_gap_with_spin_orbit_eV": 5.24, "band_gap_in_r²SCAN_eV": 2.66, "quasiparticle_weight_at_valence_top": 0.74, "quasiparticle_weight_at_conduction_bottom": 0.69}, "ground_state": {"method": "r²SCAN+U", "program": "our DFT code", "energy_above_hull_meV_per_atom": 0, "band_gap_eV": 3.68, "magnetic_order": "antiferromagnetic"}, "notes_on_the_results": {"notes": ["Other k-points, in another valley or along a flat band, lie so near an edge in energy that whether the gap is direct is too close to tell.", "In r²SCAN+U the conduction-band bottom lies elsewhere.", "By their charge within the atoms' spheres, the states at the top are 47% Ni d and 44% O p, and those at the bottom 78% Ni d. In these runs r²SCAN's own gap is 2.66 eV, and these two states lie 2.70 eV apart in it. The electrons' permittivity ε∞, in the RPA on r²SCAN's orbitals, is 4.1 on the finest mesh. The quasiparticles' weights Z are 0.74 at the top and 0.69 at the bottom.", "Convergence: meshes of 2 and 8 k-points, with the screening and the empty bands cut off at 100 eV, put the two edge states 5.35 eV apart. Extrapolating the mesh changes that by +0.03 eV, and extrapolating the basis by −0.13 eV. These steps are numerical, and only their sum is G₀W₀'s gap. The basis's effect was found on a coarse mesh, in the chemical cell with parallel spins, with cutoffs of up to 400 eV, and carried to these states by a fit on their orbitals. The gap's numerical error is about ±0.20 eV, mostly from the basis.", "With spin–orbit coupling and the spins along c, the gap is 5.24 eV. The shifts are those of like states in PBEsol+U, at the edges' k-points and others near them in energy. They are found in a fixed potential, so any reordering of the d orbitals is left out."]}, "run_times": {"this_property": ["VASP, G₀W₀@r²SCAN quasiparticle energies with ground states in r²SCAN+U and r²SCAN, 3 runs (spin-polarised): from 2.7 min (14 atoms, 4 k-points, 368 bands, 100 eV screening cutoff) to 11 min (14 atoms, 4 k-points, 1,312 bands, 260 eV screening cutoff) on 16 vCPUs, summing to 19 min.", "VASP, G₀W₀@r²SCAN quasiparticle energies with ground states in r²SCAN+U and r²SCAN, 2 runs (spin-polarised): 20 min (28 atoms, 2×2×2 k-mesh, 736 bands, 100 eV screening cutoff) and 38 min (14 atoms, 4 k-points, 2,432 bands, 400 eV screening cutoff) on 32 vCPUs (Intel Xeon).", "VASP, PBEsol+U band energies with and without spin–orbit coupling, including ground states in r²SCAN+U, r²SCAN and PBEsol+U (28 atoms, 2 k-points, spin-polarised): 7.7 min on 16 vCPUs (AMD EPYC).", "Together these used 38 vCPU-hours."]}}